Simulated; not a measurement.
{"series": "The resistivity of Co between the sites in conductors for wiring", "what_changes": "the conductor, and the site in a compound", "about": "These values are gathered from the members' own records, and the series may have further members that aren't given here. A pair of members is compared in the methods that have both. The methods disagree on it if two put it in opposite orders, each by more than any stated margin, and it's otherwise too close to tell if one is within that margin. Signs are counted likewise. A percentage is null where the mean size is within the margin. Agreement between methods doesn't show that they're right.", "quantities": [{"quantity": "the added resistivity in the dilute limit, in µΩ·cm per at.%, as a mean over directions", "methods_and_checks": ["The cold residual resistivity of a lone relaxed defect, by plane-wave PAW DFT, with no spin–orbit coupling. This method passed its lab check on elemental metals. The main method differed from the measured residual resistivities of 67 solutes and vacancies, in 12 elemental metals, by 30% on average, where our limit for passing is 35%. The 6 vacancies were off by a factor of 1.6 on average (5 too high), and the 12 solutes in cobalt by a factor of 1.6 on average (11 too low). The worst was a magnetic solute, too low by a factor of 4.9 in r²SCAN, but within a quarter in three other functionals. The main method differed from 6 less certain values, among them Ru's only two, by a factor of 2.3 on average. We found no measurement for Rh, Ir or a compound."], "members": [{"member": "Ni2Al3: Co between the sites", "note": "It has a moment only in r²SCAN, and r²SCAN tends to overstate metals' moments.", "r²SCAN": 6.22, "PBEsol": 14.2, "RPBE": 14.6}, {"member": "NiSi2: Co as an extra atom that has pushed Ni off its site", "note": "By our own energies silicon separates from this compound before it reaches its exact composition. Even beside silicon, Ni would occupy more than 2% of the Si sites at 400 °C in r²SCAN and RPBE, though not in PBEsol, so the real crystal may never be dilute in its defects. A host atom has moved 2.77 Å from its site, so the method is less reliable for it. In r²SCAN the pair of the guest and the pushed atom is hardly bound, if at all, as its energy is +0.00 eV against two separate defects, Co on the Ni site and an extra Ni atom.", "r²SCAN": 12.7, "PBEsol": 11.3, "RPBE": 10.8, "LAK": 13.3}], "agreement": {"margin": 0.1, "PBEsol against r²SCAN": {"on_each_member's_sign": {"agree": 2, "disagree": 0}, "on_each_pair's_order": {"agree": 0, "disagree": 1}, "mean_difference": 3.29, "mean_absolute_difference_as_percent_of_the_mean_size": 49.6, "mean_absolute_difference_in_changes_between_members_as_percent_of_their_mean_size": 144.8}, "RPBE against r²SCAN": {"on_each_member's_sign": {"agree": 2, "disagree": 0}, "on_each_pair's_order": {"agree": 0, "disagree": 1}, "mean_difference": 3.24, "mean_absolute_difference_as_percent_of_the_mean_size": 54.3, "mean_absolute_difference_in_changes_between_members_as_percent_of_their_mean_size": 158.6}}}]}